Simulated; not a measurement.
{"formula": "K2SrPbF8", "space_group": "P2/m", "property": "Bader charges", "method": {"name": "r²SCAN, with Bader's analysis of the density", "program": "our DFT code", "known_error": "In our tests on over 100 crystals, our DFT code's and VASP's mean charges of an element differed by 0.01 e in the median, and by about 0.3 e at most, in perchlorates, where our DFT code's match a calculation with all the electrons."}, "notes": ["Sites are numbered by element in the order of the structure's list, and are given only where an element's atoms differ by 0.05 e or more.", "A Bader charge is not an oxidation state: in a salt it's usually smaller, and in an alloy it also counts how the atoms share the space.", "Our own script averages the atoms' charges, and gives any maximum of the density on a bond between two like atoms of a non-metal or metalloid to those atoms.", "The values leave out spin–orbit coupling.", "The remaining notes are on the crystal's structure and ground state.", "The gap of a halide in r²SCAN is typically 25 to 35% too narrow, by our tests."], "structure": {"cell": {"a": 3.994, "b": 7.975, "c": 6.158, "beta": 93.46}, "sites": [["K", "2i", 0, 0.2487, 0], ["Sr", "1g", 0.5, 0, 0.5], ["Pb", "1h", 0.5, 0.5, 0.5], ["F", "2m", 0.0125, 0, 0.7317], ["F", "2n", 0.0371, 0.5, 0.3033], ["F", "4o", 0.4656, 0.2898, 0.7077]], "relaxed_in": "r²SCAN", "starting_structure": "a calculated one from the Alexandria database"}, "values": {"mean_charges_e": {"K": 0.9, "Sr": 1.73, "Pb": 2.5, "F": -0.75}, "charges_of_unlike_sites_e": {"F1": -0.86, "F2": -0.71, "F3": -0.72}, "mean_basin_volumes_Å3": {"K": 18.6, "Sr": 17.1, "Pb": 12.8, "F": 15.4}}, "ground_state": {"method": "r²SCAN", "program": "our DFT code", "energy_above_hull_meV_per_atom": 54, "magnetic_order": "none"}, "notes_on_the_results": {"notes": ["The basins leave out 3% of the cell, where the density is under 0.001 electrons per bohr³."]}, "run_times": {"this_property": ["Our DFT code, r²SCAN single point with Bader charges (12 atoms, 216 k-points): 11 s on 4 vCPUs (AMD EPYC)."]}}